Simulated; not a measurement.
{"formula": "ZnCr2O6", "space_group": "C2/m", "property": "orbital make-up of the electronic states", "method": {"name": "r²SCAN+U (U = 1 eV on Cr), with Löwdin's projections of the states", "program": "our DFT code", "known_error": "In our tests on eleven compounds of Cr to Ni, VASP's U, which acts on other orbitals than our DFT code's, gave the d states 1 to 9 points more of the valence edge, in one made the lowest empty state another band's, and moved the d states' centre up by up to 0.4 eV and the anion's p down by up to 0.6 in the five where those were compared, while another choice of orbitals often changes a share by 10 to 60% of itself."}, "notes": ["Our DFT code projects the states on free atoms' orbitals, made orthogonal by Löwdin's method, and our own script averages over energy, so counts and shares are approximate.", "A shell's centre is the mean energy of the middle 80% of its filled states, over all its element's atoms, and its marks are the means around their 10% and 90% points. Its count includes its share of the bonds, so a formally empty shell has one too.", "What a shell has below the lowest energy that is counted, as in the 2s bands of N, O and F, is left out, so its count can be short.", "In our tests against measurement (in arXiv:1505.05245 and arXiv:2007.11150), r²SCAN put the d states of Zn and Cd 1.6 to 3.2 eV too high.", "Energies are from the valence-band top, and states are counted down to −12 eV, or −17 for Zn 3d. A shell may have gaps between its marks, so its centre is a mean and needn't be a level. Weight in a distant band can pull a mark far out, and the centre too.", "The U lowers the filled states of the shell that it acts on and raises the empty ones, so these figures depend on its size.", "The shares of the highest filled and the lowest empty state are means over any states that are degenerate with them. Those within 0.3 eV can differ, since a flatter band nearby can outweigh that state.", "The rest of the states lies in shells that aren't named, such as most elements' outer s, or in no orbital, as between the atoms. Most metals' empty p shells aren't projected on, so their neighbours' counts and shares take in part of that weight.", "The remaining notes are on the crystal's structure and ground state.", "r²SCAN+U can choose the wrong magnetic order, or give one to a crystal that really has none."], "caution": "The crystal's structure or ground state is in some doubt; see the notes after the results.", "values": {"filled_shells": {"Zn 3d": {"electrons_per_atom": 9.9, "centre_eV": -5.36, "lower_mark_eV": -6.4, "upper_mark_eV": -3.5}, "Cr 3d": {"electrons_per_atom": 3.9, "centre_eV": -4.58, "lower_mark_eV": -6.8, "upper_mark_eV": -1.3}, "O 2p": {"electrons_per_atom": 4.8, "centre_eV": -4.01, "lower_mark_eV": -6.5, "upper_mark_eV": -1.8}}, "shares_within_0.3_eV_of_the_valence_band_top_percent": {"O 2p": 52, "Cr 3d": 41, "Zn 3d": 4, "the rest": 3}, "shares_within_0.3_eV_of_the_conduction_band_bottom_percent": {"Cr 3d": 57, "O 2p": 35, "the rest": 8}, "shares_of_the_highest_filled_state_percent": {"O 2p": 56, "Cr 3d": 39, "Zn 3d": 4, "the rest": 2}, "shares_of_the_lowest_empty_state_percent": {"Cr 3d": 59, "O 2p": 33, "the rest": 8}}, "structure": {"cell": {"a": 9.72, "b": 3.531, "c": 6.616, "beta": 101.97}, "sites": [["Zn", "2a", 0, 0, 0], ["Cr", "4i", 0.2409, 0, 0.679], ["O", "4i", 0.093, 0, 0.7484], ["O", "4i", 0.227, 0, 0.3866], ["O", "4i", 0.3802, 0, 0.8833]], "relaxed_in": "r²SCAN+U (U = 1 eV on Cr)", "starting_structure": "a calculated one from the Alexandria database"}, "ground_state": {"method": "r²SCAN+U", "program": "our DFT code", "energy_above_hull_meV_per_atom": 122, "magnetic_order": "antiferromagnetic"}, "notes_on_the_results": {"notes": ["The remaining notes are on the crystal's structure and ground state.", "The electrons with a U may settle in several states, and this is the lowest that a search found in this cell.", "In our tests on oxides of tetravalent or pentavalent Cr, so narrow a gap in r²SCAN with a U was typically a quarter of HSE06's. So it may be several times too narrow, though the only one that we could set against measurement was too wide."]}, "run_times": {"this_property": ["Our DFT code, r²SCAN+U single point with density of states (18 atoms, 243 k-points, 1,445-point k-mesh for the density of states, spin-polarised): 69 s on 16 vCPUs (AMD EPYC)."]}}